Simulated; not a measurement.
{"formula": "Cu2P7", "space_group": "C2/m", "property": "point defect", "of": {"defect": "Cu vacancy", "site": ["Cu", "4i", 0.3809, 0, 0.2061]}, "method": {"name": "HSE06 supercell at one k-point, with the atoms held where r²SCAN left them after a search in PBEsol, and corrected for its size", "program": "VASP 6.6.1, with our DFT code for the band gap and the permittivities, and pydefect 0.10.1 for the correction"}, "notes": ["A shallow level's depth isn't the hybrid's own, since the model takes its mass and permittivity from the study in r²SCAN."], "caution": "Some of these results are doubtful; see the notes after them.", "values": {"host_band_gap_eV": 1.29, "stable_charges": [0, -1], "transition_levels": [{"charges": "0/-1", "above_valence_band_eV": 0.04, "below_conduction_band_eV": 1.24, "kind": "shallow acceptor"}]}, "structure": {"cell": {"a": 12.646, "b": 7.243, "c": 14.646, "beta": 107.51}, "sites": [["Cu", "4i", 0.0337, 0, 0.3557], ["Cu", "4i", 0.1562, 0, 0.9669], ["Cu", "4i", 0.2813, 0, 0.5732], ["Cu", "4i", 0.3809, 0, 0.2061], ["P", "4i", 0.1042, 0, 0.796], ["P", "4i", 0.2233, 0, 0.4074], ["P", "4i", 0.3462, 0, 0.0442], ["P", "4i", 0.472, 0, 0.6445], ["P", "8j", 0.0192, 0.2538, 0.5781], ["P", "8j", 0.0924, 0.2646, 0.0181], ["P", "8j", 0.1195, 0.3425, 0.1692], ["P", "8j", 0.2017, 0.2422, 0.6225], ["P", "8j", 0.2053, 0.2346, 0.7758]], "relaxed_in": "r²SCAN", "starting_structure": "a calculated one from the Materials Project"}, "ground_state": {"method": "r²SCAN", "program": "our DFT code", "energy_above_hull_meV_per_atom": 0, "magnetic_order": "none"}, "notes_on_the_results": {"notes": ["Charges from +3 to −1 were calculated, in a supercell of 108 atoms whose images lie 12.6 Å apart. There, at one mean-value k-point, away from Γ, VASP relaxed 13 defect structures with PBEsol, and then, with r²SCAN, the best at each charge that the defect held. A relaxation stops, often at its first step in the second functional, once it is predicted to gain under 4 meV more in the first or 8 meV in the second, and that gain is counted. One that runs out of steps may have up to 50 meV left. The size correction (after Kumagai and Oba) uses a static permittivity of 12.8 to 13.3 by axis. Of three sites it is on the one that is lowest at a charge of +1, by 0.17 and 0.37 eV in PBEsol. Its other charges were started only there, and on another site its levels may differ. Of the four sites that Cu has, only three were calculated.", "VASP then ran HSE06 on two of the defect's structures and on the perfect cell, with the atoms held. Those are the states that were stable in r²SCAN or might become so, and the hybrid hasn't tested any other charge. The valence-band top is the perfect cell's highest level, moved by r²SCAN's step from its k-point to the true top, and the gap of 1.3 eV is HSE06's by our DFT code.", "As the Fermi level rises through the gap, the defect's charge goes from 0 to −1. (0/−1) is shallow: no deeper state of its hole was found, and a hydrogen-like model with a calculated band mass of 0.55 free-electron masses binds it by roughly 0.043 eV. No positive state was found to be stable in the gap.", "Counting from the valence-band top, the study from r²SCAN's energies, in the same gap, has (0/−1) shallow, about 0.043 eV from the valence-band top by a hydrogen-like model.", "At a charge of −1, its 4 nearest P (at first 2.26 to 2.41 Å away) move by under 0.05 Å on average.", "In HSE06 some of the charge is in a band at a charge of 0, so that state is left out.", "These further numbers aren't settled. A state at a charge of 0 isn't counted, since some of the charge is in a band. If it is counted, then by HSE06's own states, at 0 and −1, (0/−1) lies 0.12 eV inside the valence band. The energy of so spread a hole depends on the cell. At its one k-point, the perfect crystal's highest filled level lies 0.31 eV below the valence-band top, and the hole gains up to 0.07 eV by exchange with itself.", "The remaining notes are on the crystal's structure and ground state.", "At its size, the gap in r²SCAN is typically 20 to 40% too narrow, by our tests, and can be under half the real one."], "on_the_method": {"known_error": "This sort of defect wasn't checked systematically, but donors' levels deeper than 0.1 eV were 0.3 eV from measured ones on average, and anion vacancies' 0.5 eV."}}, "run_times": {"this_property": ["Our DFT code, r²SCAN single point (36 atoms, 15 k-points): 27 s on 4 vCPUs (Intel Xeon Platinum 8223CL).", "Our DFT code, HSE06 single point with band energies (36 atoms, 30 k-points, bands at 1 k-point): 8.2 min on 32 vCPUs (Intel Xeon).", "Our DFT code, r²SCAN single point with band energies (36 atoms, 32 k-points, bands at 4 k-points): 19 s on 4 vCPUs (AMD EPYC 9R45).", "Our DFT code, r²SCAN DFPT Γ-point phonons, permittivity and Born charges with their ground state (36 atoms, 64 k-points, further k-points of its own for the field's response): 10 min on 16 vCPUs (Intel Xeon 6975P-C).", "pydefect, finite-size charge corrections, 13 runs: 2 to 5 s each on 4 vCPUs, summing to 33 s.", "Its runs, timed or not, include those on the perfect crystal, and the semilocal search for the defect's structures."]}}